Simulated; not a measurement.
{"formula": "Ba12PdAu6", "space_group": "R-3", "property": "Mössbauer parameters", "of": {"nucleus": "197Au"}, "method": {"name": "r²SCAN", "program": "dft", "known_error": "Those of linear gold(I) were 11 to 38% too small, and those of square-planar gold(III) up to 1.9 mm/s off, most of all where the measured one is near zero."}, "notes": ["Spin–orbit coupling is left out, which can move the gradients at and beside Au. In our tests it moved some heavy elements' by next to nothing, and Bi's in Bi₂Se₃ by over half.", "The line was fitted to shifts from −1.47 to +2.45 mm/s, so one outside that range may be further off."], "structure": {"cell": {"a": 14.516, "c": 13.619}, "sites": [["Ba", "18f", 0.0264, 0.215, 0.3934], ["Ba", "18f", 0.038, 0.2008, 0.8822], ["Pd", "3a", 0, 0, 0], ["Au", "18f", 0.0449, 0.2656, 0.6461]], "relaxed_in": "r²SCAN", "starting_structure": "a calculated one from the Alexandria database"}, "values": {"sites": {"Au": {"isomer_shift_mm_per_s": null, "quadrupole_splitting_mm_per_s": -1.63, "Vzz_1e21_V_per_m2": -14.7, "asymmetry": 0.55, "Vzz_axis": "at 80° to its shortest bond (to Ba)"}}}, "ground_state": {"method": "r²SCAN", "program": "dft", "energy_above_hull_meV_per_atom": 21, "magnetic_order": "none"}, "notes_on_the_results": {"notes": ["The parameters are for atoms at rest. Velocities are for the γ ray of 77.3 keV. The splitting has the sign of eQVzz, for the ground level's tabulated quadrupole moment Q of +547 mb (Stone, IAEA, INDC(NDS)-0833, 2021).", "At Au the isomer shift comes out as +7.85 mm/s.", "By Löwdin's projections in the DFT code, Au's d orbitals hold 9.70 electrons, and dxy + dx²−y² − (dxz + dyz)/2 − dz² is −0.01, with z along the axis of Vzz. These counts move charge from anions to cations, so they compare only between sites with like neighbours, and to about 0.03 electron. A positive imbalance makes Vzz more positive, but uneven p orbitals, which aren't counted, often outweigh it.", "The isomer shift is against a source in Pt, from the density at the nucleus by a straight line that is fitted to the measured shifts of 12 sites. It misses those by nearly a fifth of their range, so the shift isn't given as a value."]}, "run_times": {"this_property": ["r²SCAN single point with electric field gradients (19 atoms, 275 k-points): 50 s on 16 vCPUs (Intel Xeon).", "r²SCAN single point with electric field gradients on a coarser k-mesh as a check (19 atoms, 128 k-points): 2.0 min on 4 vCPUs (Intel Xeon).", "r²SCAN single point (19 atoms, 128 k-points): 24 s on 16 vCPUs (AMD EPYC).", "Together these used 28 vCPU-minutes."]}}